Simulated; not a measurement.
{"formula": "V2O3F2", "space_group": "P-1", "property": "a calculation that gave no result", "of": {"calculation": "magnetocrystalline anisotropy", "settings": {"functional": "r2SCAN", "self-consistent": false}}, "method": {"name": "magnetocrystalline anisotropy, for the crystal as relaxed in r²SCAN+U (U = 1 eV on V)", "program": "dft"}, "notes": ["The remaining notes are on the crystal's structure and ground state.", "r²SCAN+U can choose the wrong magnetic order, or give one to a crystal that really has none.", "A U can give moments to a compound with one d electron that really has none, as it does the metal SrVO₃, and VO₂, whose ions really pair."], "structure": {"cell": {"a": 4.717, "b": 5.377, "c": 6.569, "alpha": 103.1, "beta": 111.49, "gamma": 90.98}, "sites": [["V", "2i", 0.0954, 0.2179, 0.1808], ["V", "2i", 0.3432, 0.3136, 0.7814], ["O", "2i", 0.0304, 0.4656, 0.7068], ["O", "2i", 0.2106, 0.8669, 0.0773], ["O", "2i", 0.3732, 0.3784, 0.0944], ["F", "2i", 0.1722, 0.9639, 0.7035], ["F", "2i", 0.3885, 0.2403, 0.4878]], "relaxed_in": "r²SCAN+U (U = 1 eV on V)", "starting_structure": "a calculated one from the Materials Project"}, "ground_state": {"method": "r²SCAN+U", "program": "dft", "energy_above_hull_meV_per_atom": 45, "magnetic_order": "ferromagnetic"}, "notes_on_the_results": {"notes": ["The anisotropy is not settled, since second variation couldn't be solved, and self-consistent runs alone aren't made for an order of so low a symmetry. The finest k-mesh has 112 points, with a smearing of 0.05 eV."]}, "run_times": {"this_calculation": ["r²SCAN single point with force-theorem magnetic anisotropy, stopped by an error (14 atoms, 112 k-points, spin-polarised): 28 s on 16 vCPUs (AMD EPYC).", "r²SCAN single point (14 atoms, 112 k-points, spin-polarised): 18 s on 16 vCPUs (AMD EPYC).", "pymatgen, Ewald sums of magnetic dipoles: 1 s on 4 vCPUs (AMD EPYC).", "Together these used 12 vCPU-minutes."]}}